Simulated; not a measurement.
{"series": "Loss of SMe from M(SMe)3 as a radical, in the gas", "what_changes": "the central atom, M", "about": "These values are gathered from the members' own records, and the series may have further members that aren't given here. A pair of members is compared in the methods that have both. The methods disagree on it if two put it in opposite orders, each by more than any stated margin, and it's otherwise too close to tell if one is within that margin. Signs are counted likewise. A percentage is null where the mean size is within the margin. Agreement between methods doesn't show that they're right.", "quantities": [{"quantity": "the reaction's enthalpy at 298 K, in kJ/mol", "methods_and_checks": [{"for": ["Sc(SMe)3", "Y(SMe)3", "La(SMe)3"], "about": "Single points, in Gaussian bases, on PBE0-D3(BJ) structures, with shared vibrational and spin–orbit terms. CCSD(T) is in a triple-zeta basis, with MP2's correction to quadruple zeta. A member may never have been made. The check that follows covers only the members that are marked as within it. On 30 measured transition metals' bond enthalpies (nearly all to F, Cl or methyl, and none of them to Zr or Hf), ωB97M-V is off by a mean of 18 kJ/mol (4.8%), and passes the marks that were set beforehand."}, {"for": ["B(SMe)3", "Al(SMe)3", "Ga(SMe)3", "P(SMe)3", "As(SMe)3", "Sb(SMe)3", "Bi(SMe)3"], "about": "Single points, in Gaussian bases, on PBE0-D3(BJ) structures, with shared vibrational and spin–orbit terms. CCSD(T) is in a triple-zeta basis, with MP2's correction to quadruple zeta. A member may never have been made. The check that follows covers only the members that are marked as within it. On 36 measured main-group bond enthalpies (nearly all to H, halogens or alkyls, and none of them to Ga or In), ωB97M-V is off by a mean of 10 kJ/mol (3.1%), and passes the marks that were set beforehand."}], "members": [{"member": "Sc(SMe)3", "ωB97M-V": 360.6, "PBE0-D3(BJ)": 361.7, "r²SCAN-D4": 363.4, "ωB97M(2)": 365.3, "CCSD(T)": 372.1}, {"member": "Y(SMe)3", "ωB97M-V": 376.4, "PBE0-D3(BJ)": 368.1, "r²SCAN-D4": 366.7, "ωB97M(2)": 366.9, "CCSD(T)": 372.9}, {"member": "La(SMe)3", "ωB97M-V": 382.8, "PBE0-D3(BJ)": 372.0, "r²SCAN-D4": 367.7, "ωB97M(2)": 370.8, "CCSD(T)": 370.9}, {"member": "B(SMe)3", "ωB97M-V": 416.6, "PBE0-D3(BJ)": 401.6, "r²SCAN-D4": 387.3, "ωB97M(2)": 417.7, "CCSD(T)": 410.3}, {"member": "Al(SMe)3", "ωB97M-V": 374.2, "PBE0-D3(BJ)": 354.2, "r²SCAN-D4": 350.7, "ωB97M(2)": 370.4, "CCSD(T)": 367.3}, {"member": "Ga(SMe)3", "ωB97M-V": 324.1, "PBE0-D3(BJ)": 317.8, "r²SCAN-D4": 313.0, "ωB97M(2)": 331.2, "CCSD(T)": 330.2}, {"member": "P(SMe)3", "ωB97M-V": 257.0, "PBE0-D3(BJ)": 251.9, "r²SCAN-D4": 241.4, "ωB97M(2)": 258.9, "CCSD(T)": 252.3}, {"member": "As(SMe)3", "ωB97M-V": 235.8, "PBE0-D3(BJ)": 237.4, "r²SCAN-D4": 227.9, "ωB97M(2)": 242.5, "CCSD(T)": 236.5}, {"member": "Sb(SMe)3", "ωB97M-V": 234.7, "PBE0-D3(BJ)": 236.3, "r²SCAN-D4": 228.7, "ωB97M(2)": 242.0, "CCSD(T)": 236.7}, {"member": "Bi(SMe)3", "ωB97M-V": 206.3, "PBE0-D3(BJ)": 210.7, "r²SCAN-D4": 204.2, "ωB97M(2)": 213.4, "CCSD(T)": 210.6}], "agreement": {"margin": 4.0, "all methods": {"on_each_member's_sign": {"agree": 10, "disagree": 0}, "on_each_pair's_order": {"agree": 38, "disagree": 1, "too_close_to_tell": 6}}, "PBE0-D3(BJ) against ωB97M-V": {"on_each_member's_sign": {"agree": 10, "disagree": 0}, "on_each_pair's_order": {"agree": 41, "disagree": 1, "too_close_to_tell": 3}, "mean_difference": -5.68, "mean_absolute_difference_as_percent_of_the_mean_size": 2.3, "mean_absolute_difference_in_changes_between_members_as_percent_of_their_mean_size": 10.6}, "r²SCAN-D4 against ωB97M-V": {"on_each_member's_sign": {"agree": 10, "disagree": 0}, "on_each_pair's_order": {"agree": 40, "disagree": 1, "too_close_to_tell": 4}, "mean_difference": -11.8, "mean_absolute_difference_as_percent_of_the_mean_size": 3.9, "mean_absolute_difference_in_changes_between_members_as_percent_of_their_mean_size": 12.7}, "ωB97M(2) against ωB97M-V": {"on_each_member's_sign": {"agree": 10, "disagree": 0}, "on_each_pair's_order": {"agree": 40, "disagree": 0, "too_close_to_tell": 5}, "mean_difference": 1.06, "mean_absolute_difference_as_percent_of_the_mean_size": 1.9, "mean_absolute_difference_in_changes_between_members_as_percent_of_their_mean_size": 9.1}, "CCSD(T) against ωB97M-V": {"on_each_member's_sign": {"agree": 10, "disagree": 0}, "on_each_pair's_order": {"agree": 38, "disagree": 1, "too_close_to_tell": 6}, "mean_difference": -0.87, "mean_absolute_difference_as_percent_of_the_mean_size": 1.8, "mean_absolute_difference_in_changes_between_members_as_percent_of_their_mean_size": 9.4}}}, {"quantity": "the length of the bond that breaks, in Å", "methods_and_checks": ["Relaxed in PBE0-D3(BJ), in the DFT code. On 33 measured gas-phase bond lengths, PBE0-D3(BJ) is off by a mean of 0.009 Å (0.5%), and passes the marks that were set beforehand."], "members": [{"member": "Sc(SMe)3", "PBE0-D3(BJ)": 2.393}, {"member": "Y(SMe)3", "PBE0-D3(BJ)": 2.531}, {"member": "La(SMe)3", "PBE0-D3(BJ)": 2.665}, {"member": "B(SMe)3", "PBE0-D3(BJ)": 1.798}, {"member": "Al(SMe)3", "PBE0-D3(BJ)": 2.173}, {"member": "Ga(SMe)3", "PBE0-D3(BJ)": 2.182}, {"member": "P(SMe)3", "PBE0-D3(BJ)": 2.114}, {"member": "As(SMe)3", "PBE0-D3(BJ)": 2.248}, {"member": "Sb(SMe)3", "PBE0-D3(BJ)": 2.425}, {"member": "Bi(SMe)3", "PBE0-D3(BJ)": 2.52}]}]}